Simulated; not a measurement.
{"formula": "Ca3SbN", "space_group": "P6_3/mmc", "property": "Mössbauer parameters", "of": {"nucleus": "121Sb"}, "method": {"name": "r²SCAN", "program": "dft", "known_error": "In our tests its isomer shifts missed 16 measured ones by 0.5 mm/s on average, and its quadrupole couplings missed 83 measured ones of various elements, three of them Sb's, by 10% in the median."}, "notes": ["The parameters are for atoms at rest. Velocities are for the γ ray of 37.13 keV. The coupling is eQVzz, for the ground level's tabulated quadrupole moment Q of −543 mb (Stone, IAEA, INDC(NDS)-0833, 2021).", "The isomer shift is against InSb, from the density at the nucleus by a straight line that is fitted to the measured shifts of 16 sites. In our tests that line put InSb itself at +0.47 mm/s, and not at zero. How well it ranks similar crystals hasn't been tested.", "Spin–orbit coupling is left out, which can move the gradients at and beside Sb. In our tests it moved some heavy elements' by next to nothing, and Bi's in Bi₂Se₃ by over half."], "caution": "The crystal's structure or ground state is in some doubt; see the notes after the results.", "structure": {"cell": {"a": 6.84, "c": 5.949}, "sites": [["Ca", "6h", 0.8477, 0.6954, 0.25], ["Sb", "2c", "1/3", "2/3", 0.25], ["N", "2a", 0, 0, 0]], "relaxed_in": "r²SCAN", "starting_structure": "a calculated one from the Alexandria database"}, "values": {"sites": {"Sb": {"isomer_shift_mm_per_s": 1.55, "quadrupole_coupling_mm_per_s": -4.07, "Vzz_1e21_V_per_m2": 9.28, "asymmetry": 0, "Vzz_axis": "along c"}}}, "ground_state": {"method": "r²SCAN", "program": "dft", "energy_above_hull_meV_per_atom": 70, "magnetic_order": "none"}, "notes_on_the_results": {"notes": ["By Löwdin's projections, Sb's valence shell holds 1.60 s and 4.27 p electrons, of which the p orbital along the axis of Vzz holds 1.41 electrons, and the two across it 1.43 each on average. These counts move charge from anions to cations, so they compare only between sites with like neighbours, and to about 0.03 electron. In our tests an imbalance of under 0.2 electron followed the gradient poorly. In a few test crystals an s electron was worth about −19 mm/s of shift, and a p electron +1.", "The remaining notes are on the crystal's structure and ground state.", "The crystal lies 70 meV per atom above another structure of this formula, one from the Materials Project in space group Pm-3m.", "Without spin–orbit coupling, a narrow gap in r²SCAN of a compound of Sb, Te, Hg or Tl can be too wide as well as too narrow."]}, "run_times": {"this_property": ["r²SCAN single point with electric field gradients (10 atoms, 252 k-points): 11 s on 4 vCPUs (AMD EPYC).", "r²SCAN single point (10 atoms, 252 k-points): 15 s on 4 vCPUs (AMD EPYC).", "Together these used 1.7 vCPU-minutes."]}}